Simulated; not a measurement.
{"formula": "ZnGe(PO4)2", "space_group": "C2/m", "property": "orbital make-up of the electronic states", "method": {"name": "r²SCAN, with Löwdin's projections of the states", "program": "our DFT code", "known_error": "In our tests on 61 crystals, our DFT code and VASP agreed within 0.05 eV on a centre and 1 point on a share nine times in ten, but another choice of orbitals often changes a share by 10 to 60% of itself, and typically moves a centre by 0.1 eV, or by 0.3 for an early metal's d and 0.7 for a metal's p."}, "notes": ["Our DFT code projects the states on free atoms' orbitals, made orthogonal by Löwdin's method, and our own script averages over energy, so counts and shares are approximate.", "A shell's centre is the mean energy of the middle 80% of its filled states, over all its element's atoms, and its marks are the means around their 10% and 90% points. Its count includes its share of the bonds, so a formally empty shell has one too.", "What a shell has below the lowest energy that is counted, as in the 2s bands of N, O and F, is left out, so its count can be short.", "In our tests against measurement (in arXiv:1505.05245 and arXiv:2007.11150), r²SCAN put the d states of Zn and Cd 1.6 to 3.2 eV too high.", "Energies are from the valence-band top, and states are counted down to −12 eV, or −17 for Zn 3d and Ge 4s. A shell may have gaps between its marks, so its centre is a mean and needn't be a level. Weight in a distant band can pull a mark far out, and the centre too.", "The shares of the highest filled and the lowest empty state are means over any states that are degenerate with them. Those within 0.3 eV can differ, since a flatter band nearby can outweigh that state.", "The remaining notes are on the crystal's structure and ground state.", "The gap in r²SCAN is typically 20 to 30% too narrow, by our tests."], "caution": "Some of these results are doubtful; see the notes after them.", "structure": {"cell": {"a": 7.712, "b": 5.146, "c": 6.493, "beta": 93.41}, "sites": [["Zn", "2a", 0, 0, 0], ["Ge", "2c", 0, 0, 0.5], ["P", "4i", 0.3428, 0, 0.2716], ["O", "4i", 0.2322, 0, 0.4594], ["O", "4i", 0.2429, 0, 0.0668], ["O", "8j", 0.0374, 0.2541, 0.7135]], "relaxed_in": "r²SCAN", "starting_structure": "a calculated one, made by putting other elements into a structure from the Materials Project or the Crystallography Open Database and relaxing it with the learned potential PET-OMat"}, "values": {"filled_shells": {"Zn 3d": {"electrons_per_atom": 9.9, "centre_eV": -4.4, "lower_mark_eV": -5.6, "upper_mark_eV": -2.4}, "Ge 4s": {"electrons_per_atom": 0.6, "centre_eV": -9.96, "lower_mark_eV": -11.2, "upper_mark_eV": -5.6}, "Ge 4p": {"electrons_per_atom": 1.0, "centre_eV": -6.96, "lower_mark_eV": -9.2, "upper_mark_eV": -3.5}, "P 3p": {"electrons_per_atom": 1.1, "centre_eV": -5.74, "lower_mark_eV": -8.2, "upper_mark_eV": -2.8}, "O 2p": {"electrons_per_atom": 5.1, "centre_eV": -3.44, "lower_mark_eV": -7.6, "upper_mark_eV": -0.9}}, "shares_within_0.3_eV_of_the_valence_band_top_percent": {"O 2p": 95, "Zn 3d": 3, "P 3p": 1, "the rest": 2}, "shares_within_0.3_eV_of_the_conduction_band_bottom_percent": {"Ge 4s": 28, "O 2p": 9, "P 3p": 6, "the rest": 57}, "shares_of_the_highest_filled_state_percent": {"O 2p": 95, "Zn 3d": 3, "the rest": 1}, "shares_of_the_lowest_empty_state_percent": {"Ge 4s": 27, "O 2p": 6, "P 3p": 6, "the rest": 60}}, "ground_state": {"method": "r²SCAN", "program": "our DFT code", "energy_above_hull_meV_per_atom": 23, "magnetic_order": "none"}, "notes_on_the_results": {"notes": ["The rest of the states lies in shells that aren't named, such as most elements' outer s, or in no orbital, as between the atoms. At the conduction-band bottom it is so large that the named shells are a poor description. Most metals' empty p shells aren't projected on, so their neighbours' counts and shares take in part of that weight."]}, "run_times": {"this_property": ["Our DFT code, r²SCAN single point with density of states (12 atoms, 144 k-points, 1,521-point k-mesh for the density of states): 16 s on 16 vCPUs (AMD EPYC)."]}}